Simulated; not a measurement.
{"formula": "MnNi2Au", "space_group": "P4/mmm", "property": "magnetic ground state among collinear orders", "method": {"name": "r²SCAN", "program": "dft", "known_error": "On metals of V to Ni other than oxides and halides in our tests, it told rightly whether a magnet has a net moment or is an antiferromagnet in 82 of 96, made strong magnets' net moments 14% too large on average, and gave moments to 13 of 22 that have no magnetic order. Its competing phases and elements may have used any of our builds. Put on one zero, their energies agreed within 0.13 meV per atom in nine of ten, but about one magnetic run in fifty ended in another state."}, "notes": ["The moments are spins alone, and a site's is that within a sphere whose radius is about 0.4 of its atom's shortest bond.", "The values with spin–orbit coupling rest on a further run, with no atom moved and the spins started along c. All the others leave it out.", "Moments that are too large can reverse the polarisation's sign, as they do in iron.", "In our tests r²SCAN made most magnetic metals' net moments too large, a few by over half. A weak moment can be several times too large, and even a large one may not be real."], "caution": "Some of these results are doubtful; see the notes after them.", "values": {"magnetic_order": "ferromagnetic", "kind_of_order_is_decided_in_this_method": true, "net_moment_μB_per_formula_unit": 5.29, "magnetisation_T": 1.18, "site_moments_μB": {"Mn": 3.86, "Ni": 0.72, "Au": 0.12}, "spin_polarisation_at_fermi_level_percent": -58, "with_spin_orbit": {"sizes_of_spin_moments_μB": {"Mn": 3.86, "Ni": 0.73}, "net_spin_moment_μB_per_formula_unit": 5.3}, "without_it_on_the_same_k_points": {"sizes_of_spin_moments_μB": {"Mn": 3.86, "Ni": 0.73}, "net_spin_moment_μB_per_formula_unit": 5.3}, "list_of_orders": [{"order": "parallel spins", "energy_meV_per_magnetic_atom": 0}, {"order": "spins opposed in none of the Mn–Mn pairs at 3.63 Å and 1/4 at 3.79 Å", "energy_meV_per_magnetic_atom": 52}, {"order": "spins opposed in none of the Mn–Mn pairs at 3.63 Å and half at 3.79 Å", "energy_meV_per_magnetic_atom": 72}, {"order": "spins opposed in all of the Mn–Mn pairs at 3.63 Å and half at 3.79 Å", "energy_meV_per_magnetic_atom": 77}]}, "structure": {"cell": {"a": 3.79, "c": 3.633}, "sites": [["Mn", "1a", 0, 0, 0], ["Ni", "2e", 0, 0.5, 0.5], ["Au", "1c", 0.5, 0.5, 0]], "relaxed_in": "r²SCAN", "starting_structure": "a calculated one from the Alexandria database"}, "ground_state": {"method": "r²SCAN", "program": "dft", "energy_above_hull_meV_per_atom": 43}, "notes_on_the_results": {"notes": ["By their coarse meshes of k-points, the list's energies can be several meV off.", "The polarisation is averaged over about 0.1 eV, and is negative since it favours the minority spin.", "This is the lowest state found from eight collinear starts. The list's distances and energies, per Mn or Ni atom, are from rougher runs with fewer k-points, on the structure relaxed from parallel spins. With the two compared states relaxed and with the full k-points, the best other state of short period (spins opposed in none of the pairs at 3.63 Å and half at 3.79 Å) lies 69 meV per Mn or Ni atom higher. An order that turns over less often, as with two layers up and two down, or unevenly, as with one spin in four, lies closer to parallel spins, at +52 meV per Mn or Ni atom in the rougher runs, but isn't counted as the best other state. The list leaves out further states, from +90 up."]}}